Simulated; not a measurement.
{"formula": "Bi2Se3", "space_group": "R-3m", "property": "point defect", "of": {"defect": "Bi on Se's site", "site": ["Se", "6c", 0, 0, 0.2145]}, "method": {"name": "HSE06 supercell at one k-point, with the atoms relaxed from where r²SCAN+rVV10 left them after a search in PBEsol, and corrected for its size, with r²SCAN+rVV10's changes of energy in a larger supercell of 95 atoms", "program": "VASP 6.6.1, with our DFT code for the band gap and the permittivities, and pydefect 0.10.1 for the correction", "known_error": "This sort of defect wasn't checked systematically, but donors' levels deeper than 0.1 eV were 0.3 eV from measured ones on average, and anion vacancies' 0.5 eV; those tests had no larger supercell and no relaxation in the hybrid."}, "notes": ["The remaining notes are on the crystal's structure and ground state.", "Without spin–orbit coupling, the gap in r²SCAN+rVV10 of a compound of Pb, Bi or Po can be far wider than the real one, as it is in PbTe and Bi₂Te₃.", "With spin–orbit coupling a gap in r²SCAN+rVV10 is usually too narrow, so it needn't be nearer the real one than the gap without."], "caution": "Some of these results are doubtful; see the notes after them.", "values": {"host_band_gap_eV": 0.79, "further_charges_may_be_stable": true}, "structure": {"cell": {"a": 4.144, "c": 29.345}, "sites": [["Bi", "6c", 0, 0, 0.3992], ["Se", "3a", 0, 0, 0], ["Se", "6c", 0, 0, 0.2145]], "relaxed_in": "r²SCAN+rVV10", "starting_structure": "a measured one from the Crystallography Open Database"}, "ground_state": {"method": "r²SCAN+rVV10", "program": "our DFT code", "energy_above_hull_meV_per_atom": 0, "magnetic_order": "none"}, "notes_on_the_results": {"notes": ["Charges from +3 to −1 were calculated, in a supercell of 50 atoms whose images lie 11.0 Å apart. There, at one mean-value k-point, away from Γ, VASP relaxed 32 defect structures with PBEsol, and then, with r²SCAN+rVV10, the best at each charge that the defect held. A relaxation stops, often at its first step in the second functional, once it is predicted to gain under 4 meV more in the first or 8 meV in the second, and that gain is counted. One that runs out of steps may have up to 50 meV left. The size correction (after Kumagai and Oba) uses a static permittivity of 14 to 81 by axis. Each of two sites of Se had its own search through the charges. The numbers here are for the site Se2, on which the defect costs least in r²SCAN+rVV10, to within 0.05 eV, at a charge of +1.", "VASP then relaxed the perfect cell and five of the defect's structures in HSE06, on the same lattice but without dispersion forces. The perfect cell's atoms moved by up to 0.04 Å, which gained 0.06 eV, and the defect's structures were given the same moves beforehand. The valence-band top is the perfect cell's highest level, moved by r²SCAN's step from its k-point to the true top. The gap of 0.79 eV is HSE06's by our DFT code on r²SCAN's structure, less the 0.03 eV by which relaxing narrowed it at the cell's k-point. Spin–orbit coupling is left out, and may narrow that gap by up to about 1 eV.", "With r²SCAN+rVV10, VASP also relaxed the states that are stable or nearly so in a larger supercell, of 95 atoms whose images lie 14.3 Å apart, and corrected them likewise. That changed their energies by +0.27 eV at +3, +0.22 eV at +2, +0.27 eV at +1, +0.03 eV at 0 and +0.06 eV at −1. HSE06 wasn't run in that cell, and its energies at those charges are given the same changes. A still larger cell might move a level by up to as much again, either way.", "As the Fermi level rises through the gap, the defect's charge goes from +3 to −1. (+3/−1) lies 0.37 eV above the valence-band top and 0.42 eV below the conduction-band bottom. It takes more than one electron at once (negative U), and there the charge +2 lies 0.21 eV higher, +1 lies 0.03 eV higher and 0 lies 0.07 eV higher.", "Counting from the valence-band top, the study from r²SCAN+rVV10's energies, in HSE06's gap of 0.82 eV on r²SCAN's structure, has (+3/+1) at 0.24 eV; (+1/−1) at 0.25 eV. Not all of that study's levels are settled.", "At a charge of −1, it has 3 Bi at 3.05 to 3.07 Å and 3 Se at 3.39 to 3.42 Å, where Se had 3 Bi at 2.84 Å, and lies 0.5 Å off the site. At a charge of +3, it has 5 Se at 2.83 to 3.24 Å and 1 Bi at 3.15 Å, where Se had 3 Bi at 2.84 Å, and lies 2.3 Å off the site.", "At a charge of +1 it can rearrange, but the best such structure that was found misses being stable by 0.03 eV where it comes nearest: it has 1 Se at 2.71 Å and 2 Bi at 3.08 to 3.13 Å, where Se had 3 Bi at 2.84 Å, and lies 0.7 Å off the site.", "The defect's own relaxation in HSE06 gained 0.04 eV at +3, 0.05 eV at +2, 0.04 eV at +1, 0.01 eV at 0 and 0.01 eV at −1.", "The following capture's numbers are only for information, and aren't settled, since one of its two states isn't counted as stable. At a charge of 0 the defect can capture an electron from the conduction-band bottom, which frees 0.49 eV. The atoms then move, by 3.8 amu^½ Å in mass-weighted distance, and give 0.30 eV to phonons, so the emission peaks at 0.19 eV. Of that relaxation, 0.07 eV is the correction for the cell's size, mostly for the ions' polarisation beyond it. The motion and its forces are only those within the cell. By the forces that set off that motion, the phonons' mean energy is 14 meV, and so the Huang–Rhys factor is 22. That makes the band 0.15 eV wide at half its height in the cold, and 0.30 eV at 300 K. The two states' parabolas cross 0.03 eV up, which is the classical barrier to capture without light. Any error in HSE06's gap passes into these energies. This capture is at the level (0/−1), 0.30 eV above the valence-band top and 0.49 eV below the conduction-band bottom. That isn't among the levels above, since the state at a charge of 0 misses being stable by 0.07 eV where it comes nearest. In that state, with one unpaired electron and 48% of the atoms' spin on two Bi, it has 3 Bi at 3.05 to 3.22 Å and 3 Se at 3.18 to 3.42 Å, where Se had 3 Bi at 2.84 Å, and lies 0.6 Å off the site.", "The levels on the other site are only for information, and are from r²SCAN+rVV10's energies in the first supercell, counted from HSE06's valence-band top. On Se1 it costs 0.83 eV more in mid-gap, and has (+1/−1) at 0.07 eV.", "At a charge of +3 it has moved so far that it is really an interstitial beside a vacancy. Only the nearest neighbours are listed, so longer bonds may be left out. An element's sites are numbered in the order in which the structure lists them."]}, "run_times": {"this_property": ["Our DFT code, r²SCAN single point, 2 runs (5 atoms): 5 s (100 k-points) and 8 s (338 k-points) on 4 vCPUs (AMD EPYC).", "Our DFT code, r²SCAN single point with band energies, 3 runs (5 atoms): from 4 s (121 k-points, bands at 4 k-points) to 13 s (200 k-points, bands at 104 k-points) on 4 vCPUs (AMD EPYC), summing to 25 s.", "Our DFT code, HSE06 single point with band energies (5 atoms, 121 k-points, bands at 4 k-points): 66 s on 16 vCPUs (AMD EPYC).", "Our DFT code, r²SCAN DFPT Γ-point phonons, permittivity and Born charges with their ground state (5 atoms, 338 k-points, further k-points of its own for the field's response): 59 s on 16 vCPUs (AMD EPYC).", "pydefect, finite-size charge corrections, 42 runs: 2 to 5 s each on 4 vCPUs, summing to 1.8 min.", "Its runs, timed or not, include those on the perfect crystal, and the semilocal search for the defect's structures."]}}